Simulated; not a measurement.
{"formula": "Rb4SnSiTe6", "space_group": "P1", "property": "orbital make-up of the electronic states", "method": {"name": "r²SCAN+rVV10, with Löwdin's projections of the states", "program": "our DFT code", "known_error": "In our tests on 61 crystals, our DFT code and VASP agreed within 0.05 eV on a centre and 1 point on a share nine times in ten, but another choice of orbitals often changes a share by 10 to 60% of itself, and typically moves a centre by 0.1 eV, or by 0.3 for an early metal's d and 0.7 for a metal's p."}, "notes": ["Our DFT code projects the states on free atoms' orbitals, made orthogonal by Löwdin's method, and our own script averages over energy, so counts and shares are approximate.", "A shell's centre is the mean energy of the middle 80% of its filled states, over all its element's atoms, and its marks are the means around their 10% and 90% points. Its count includes its share of the bonds, so a formally empty shell has one too.", "Energies are from the valence-band top, and states are counted down to −17 eV. A shell may have gaps between its marks, so its centre is a mean and needn't be a level. Weight in a distant band can pull a mark far out, and the centre too.", "The shares of the highest filled and the lowest empty state are means over any states that are degenerate with them. Those within 0.3 eV can differ, since a flatter band nearby can outweigh that state.", "The rest of the states lies in shells that aren't named, such as most elements' outer s, or in no orbital, as between the atoms. Most metals' empty p shells aren't projected on, so their neighbours' counts and shares take in part of that weight.", "These states are calculated without spin–orbit coupling, which would split Rb 4p, Sn 5p and Te 5p.", "The remaining notes are on the crystal's structure and ground state.", "The gap in r²SCAN+rVV10 is typically 20 to 30% too narrow, by our tests."], "structure": {"cell": {"a": 7.474, "b": 8.047, "c": 9.52, "alpha": 73.67, "beta": 73.2, "gamma": 67.24}, "sites": [["Rb", "1a", 0, 0, 0], ["Rb", "1a", 0.2472, 0.3356, 0.2078], ["Rb", "1a", 0.4646, 0.7366, 0.4315], ["Rb", "1a", 0.729, 0.0559, 0.6376], ["Sn", "1a", 0.7217, 0.5894, 0.0048], ["Si", "1a", 1.0062, 0.4723, 0.6329], ["Te", "1a", 0.1026, 0.5726, 0.8325], ["Te", "1a", 0.2067, 0.1532, 0.6057], ["Te", "1a", 0.5083, 0.9396, 0.0315], ["Te", "1a", 0.6536, 0.4778, 0.7733], ["Te", "1a", 0.7318, 0.3244, 0.252], ["Te", "1a", 0.9913, 0.7142, 0.4042]], "relaxed_in": "r²SCAN+rVV10", "starting_structure": "a calculated one from the Open Quantum Materials Database"}, "values": {"filled_shells": {"Rb 4p": {"electrons_per_atom": 6.0, "centre_eV": -10.77, "lower_mark_eV": -11.0, "upper_mark_eV": -10.4}, "Sn 5s": {"electrons_per_atom": 1.3, "centre_eV": -7.64, "lower_mark_eV": -11.6, "upper_mark_eV": -5.7}, "Sn 5p": {"electrons_per_atom": 2.3, "centre_eV": null, "lower_mark_eV": null, "upper_mark_eV": -1.8}, "Si 3p": {"electrons_per_atom": 2.5, "centre_eV": null, "lower_mark_eV": null, "upper_mark_eV": -2.1}, "Te 5s": {"electrons_per_atom": 1.8, "centre_eV": -10.0, "lower_mark_eV": -11.6, "upper_mark_eV": -6.2}, "Te 5p": {"electrons_per_atom": 4.7, "centre_eV": -1.29, "lower_mark_eV": -4.0, "upper_mark_eV": -0.2}}, "shares_within_0.3_eV_of_the_valence_band_top_percent": {"Te 5p": 97, "the rest": 3}, "shares_within_0.3_eV_of_the_conduction_band_bottom_percent": {"Te 5p": 56, "Sn 5s": 21, "Si 3p": 4, "Sn 5p": 3, "Te 5s": 1, "the rest": 14}, "shares_of_the_highest_filled_state_percent": {"Te 5p": 97, "Sn 5p": 1, "the rest": 2}, "shares_of_the_lowest_empty_state_percent": {"Te 5p": 51, "Sn 5s": 19, "Si 3p": 5, "Sn 5p": 5, "Te 5s": 1, "the rest": 19}}, "ground_state": {"method": "r²SCAN+rVV10", "program": "our DFT code", "energy_above_hull_meV_per_atom": 18, "magnetic_order": "none"}, "notes_on_the_results": {"notes": ["Part of Sn 5p lies far down, among the s bands, which pull its lower mark down to −10.4 eV, and can pull its centre too, which comes out at −3.94 eV, so neither is given as a value.", "Part of Si 3p lies far down, among the s bands, which pull its lower mark down to −10.4 eV, and can pull its centre too, which comes out at −4.42 eV, so neither is given as a value.", "The highest energy at which Rb 4p holds most of the states is −10.64 eV, and the next band begins 0.10 eV above that."]}, "run_times": {"this_property": ["Our DFT code, r²SCAN+rVV10 single point with density of states (12 atoms, 48 k-points, 504-point k-mesh for the density of states): 3.0 min on 16 vCPUs (Intel Xeon)."]}}